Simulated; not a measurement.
{"formula": "NiPt6Cu5", "space_group": "P2/m", "property": "relaxed structure and formation energy", "method": {"name": "r²SCAN", "program": "our DFT code", "known_error": "On magnetic metals in our tests, it missed measured formation enthalpies by 0.08 eV per atom and volumes by 2% on average. Its competing phases and elements may have used any of our builds. Put on one zero, their energies agreed within 0.13 meV per atom in nine of ten, but about one magnetic run in fifty ended in another state."}, "notes": ["A learned potential took the relaxation's first steps, and DFT finished it. No distortion of lower symmetry was looked for, except any that an order of spins or orbitals brings, so the crystal may be unstable against one.", "The values with spin–orbit coupling rest on a further run, with no atom moved and the spins started along c. All the others leave it out. In our tests on six compounds, our DFT code and VASP differed by 0.01 eV per atom on average in the coupling's effect on the formation energy.", "The hull is built from a list of measured and predicted phases of these elements, in the same method. Most of those were relaxed by a learned potential and then loosely by DFT, which in a few left the potential's cell as it was.", "In our tests the cohesive energies of 22 transition metals missed by 0.4 eV per atom on average, and a compound carries its elements' errors in proportion.", "The states at the Fermi level are averaged over about 0.1 eV.", "A label such as Pt1 counts that element's sites, in the structure's order.", "The formation energy is relative to ferromagnetic fcc Ni, fcc Pt and fcc Cu.", "Our list of phases has no other structure of this formula, so none was compared.", "r²SCAN can give a metal moments that are too large, or that the real one lacks, and can choose the wrong order."], "values": {"formation_energy_eV_per_atom": -0.15, "energy_above_hull_meV_per_atom": 26, "cohesive_energy_eV_per_atom": 5.0, "band_gap_eV": 0.0, "states_at_fermi_level_per_eV_per_atom": 0.66, "unenhanced_sommerfeld_coefficient_mJ_per_K2_per_mol_of_atoms": 1.56, "density_g_per_cm3": 15.95, "volume_Å3_per_atom": 13.42, "magnetic_order": "ferromagnetic", "kind_of_order_is_decided_in_this_method": true, "net_moment_μB_per_formula_unit": 1.98, "formation_energy_with_spin_orbit_eV_per_atom": -0.136, "band_gap_with_spin_orbit_eV": 0.0, "states_at_fermi_level_with_spin_orbit_per_eV_per_atom": 0.69, "dimensions_of_bonding": 3, "is_polar": false, "nearest_neighbours_Å": {"Ni–Pt": 2.61, "Pt–Cu": 2.61}, "neighbours": {"Ni": "8 Pt (4 at 2.61 and 4 at 2.63 Å) and 4 Cu (2 at 2.75 and 2 at 2.78 Å) [cuboctahedron]", "Pt1": "2 Ni at 2.63 Å, 6 Cu at 2.64 Å and 4 Pt (1 at 2.74, 2 at 2.75 and 1 at 2.76 Å) [cuboctahedron]", "Pt2": "1 Ni at 2.61 Å, 7 Cu at 2.61 to 2.65 Å and 4 Pt (1 at 2.74, 2 at 2.75 and 1 at 2.76 Å) [cuboctahedron]", "Cu1": "8 Pt (4 at 2.61 and 4 at 2.64 Å), 2 Ni at 2.75 Å and 2 Cu at 2.77 Å [cuboctahedron]", "Cu2": "8 Pt (4 at 2.63 and 4 at 2.64 Å), 3 Cu (1 at 2.69 and 2 at 2.75 Å) and 1 Ni at 2.78 Å [cuboctahedron]", "Cu3": "8 Pt (2 at 2.63, 4 at 2.64 and 2 at 2.65 Å) and 4 Cu (1 at 2.70, 2 at 2.75 and 1 at 2.77 Å) [cuboctahedron]"}, "lowest_mixture_of_other_formulas": [{"formula": "PtCu", "space_group": "R-3m", "share_of_atoms": 0.833, "formation_energy_eV_per_atom": -0.184, "structure_is_from": "the Materials Project"}, {"formula": "NiPt", "space_group": "P4/mmm", "share_of_atoms": 0.167, "formation_energy_eV_per_atom": -0.132, "structure_is_from": "the Materials Project"}], "energy_above_that_mixture_meV_per_atom": 26}, "structure": {"cell": {"a": 4.491, "b": 5.5, "c": 6.544, "beta": 94.88}, "sites": [["Ni", "1a", 0, 0, 0], ["Pt", "2j", 0.5, 0.2489, 0], ["Pt", "4o", 0.16, 0.2494, 0.3301], ["Cu", "1b", 0, 0.5, 0], ["Cu", "2m", 0.3387, 0, 0.6637], ["Cu", "2n", 0.338, 0.5, 0.6643]], "relaxed_in": "r²SCAN", "before_relaxation": {"source": "a calculated one from the Alexandria database", "space_group": "P2/m", "cell": {"a": 4.534, "b": 5.555, "c": 6.611, "beta": 94.75}, "sites": [["Ni", "1a", 0, 0, 0], ["Pt", "2j", 0.5, 0.2488, 0], ["Pt", "4o", 0.1602, 0.2493, 0.33], ["Cu", "1b", 0, 0.5, 0], ["Cu", "2m", 0.338, 0, 0.6643], ["Cu", "2n", 0.3381, 0.5, 0.6638]]}}, "run_times": {"relaxation_and_ground_state": ["The learned potential PET-OMat, first guess at the structure, which DFT may not use (12 atoms): 9 s on 4 vCPUs (Intel Xeon).", "Our DFT code, r²SCAN single point, 2 runs (12 atoms): 26 s (60 k-points, spin-polarised) and 55 s (288 k-points, light settings) on 4 vCPUs.", "Our DFT code, r²SCAN single point, 16 runs (spin-polarised): from 18 s (12 atoms, 288 k-points, light settings) to 3.0 min (48 atoms, 144 k-points) on 16 vCPUs (AMD EPYC), summing to 14 min.", "Our DFT code, r²SCAN relaxation, 5 runs (spin-polarised): from 35 s (12 atoms, 240 k-points, 5 steps) to 2.8 min (48 atoms, 144 k-points, 4 steps) on 16 vCPUs (AMD EPYC), summing to 6.9 min.", "Our DFT code, r²SCAN single point with band energies (12 atoms, 576 k-points, bands at 393 k-points, spin-polarised): 70 s on 16 vCPUs (AMD EPYC).", "Our DFT code, r²SCAN single point with density of states (12 atoms, 126 k-points, 1,008-point k-mesh for the density of states, spin-polarised): 20 s on 16 vCPUs (AMD EPYC).", "Our DFT code, r²SCAN+SOC single point with density of states (12 atoms, 126 k-points, 1,008-point k-mesh for the density of states): 1.7 min on 16 vCPUs (AMD EPYC).", "Together these used 6.7 vCPU-hours."]}}